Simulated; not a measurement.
{"formula": "Ba2ScHfSe6", "space_group": "Fm-3m", "property": "electric field gradients and quadrupole couplings", "method": {"name": "r²SCAN+rVV10", "program": "dft", "known_error": "In our tests on 74 crystals, 83 quadrupole couplings of various elements lay typically 10% from the measured ones, and within 25% four times in five, though small ones can be far off."}, "notes": ["The gradients are for atoms at rest. Vzz is the tensor's principal value of largest size.", "Spin–orbit coupling is left out, which can move the gradients at and beside Hf. In our tests it moved some heavy elements' by next to nothing, and Bi's in Bi₂Se₃ by over half."], "structure": {"cell": {"a": 10.402}, "sites": [["Ba", "8c", 0.25, 0.25, 0.25], ["Sc", "4a", 0, 0, 0], ["Hf", "4b", 0.5, 0.5, 0.5], ["Se", "24e", 0.2504, 0, 0]], "relaxed_in": "r²SCAN+rVV10", "starting_structure": "a calculated one from the Alexandria database"}, "values": {"sites": {"Ba": {"Vzz_1e21_V_per_m2": 0.0}, "Sc": {"Vzz_1e21_V_per_m2": 0.0}, "Hf": {"Vzz_1e21_V_per_m2": 0.0}, "Se": {"Vzz_1e21_V_per_m2": -5.57, "asymmetry": 0.0, "Vzz_axis": "along ⟨100⟩ (along its bonds to Hf and Sc)"}}}, "ground_state": {"method": "r²SCAN+rVV10", "program": "dft", "energy_above_hull_meV_per_atom": 106, "magnetic_order": "none"}, "notes_on_the_results": {"notes": ["Among the atoms of Se, Vzz lies along 3 different directions.", "By Löwdin's projections, Se's p orbital along the axis of Vzz holds 1.56 electrons, and the two across it 1.57 each on average. These counts move charge from anions to cations, so they compare only between sites with like neighbours, and to about 0.03 electron. In our tests an imbalance of under 0.2 electron followed the gradient poorly."]}, "run_times": {"this_property": ["r²SCAN+rVV10 single point with electric field gradients (10 atoms, 11×11×11 k-mesh): 8 s on 16 vCPUs (AMD EPYC).", "r²SCAN+rVV10 single point with electric field gradients (10 atoms, 9×9×9 k-mesh): 20 s on 4 vCPUs (Intel Xeon).", "r²SCAN+rVV10 single point (10 atoms, 7×7×7 k-mesh): 13 s on 4 vCPUs (AMD EPYC).", "Together these used 4.3 vCPU-minutes."]}}